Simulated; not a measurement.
{"formula": "WMnPt6", "space_group": "P4/mmm", "property": "magnetocrystalline anisotropy and orbital moments", "method": {"name": "r²SCAN with spin–orbit coupling, in the projected form, by second variation, summed by tetrahedra", "program": "dft", "known_error": "On 20 ferromagnetic metals in our tests, given their measured structures and orders, it had the measured easy direction for 16 and the anisotropy constant within a factor of two for 10, but another order can reverse its sign. r²SCAN has no unique form for spins that can tilt. On 60 random magnets with small cells, in the DFT code but with smearing, older PAW data and coarser k-meshes, the spin–orbit part in its multicollinear form, which we trust less, differed from the projected form's by a median of 21%, and had the other sign for 6. In the projected form, second variation came within 10% of self-consistent runs for 56 of the 58 of those that had both."}, "notes": ["In the calculated order, spins are opposed in half of the Mn–Mn pairs at 3.94 Å and in all at 5.57 Å. The real crystal's pattern can be another.", "The anisotropy is for 0 K, and includes the dipolar energy. We haven't tested the orbital moments against measurements.", "The remaining notes are on the crystal's structure and ground state.", "r²SCAN can give a metal moments that are too large, or that the real one lacks, and can choose the wrong order."], "caution": "Some of these results are doubtful; see the notes after them.", "values": {"anisotropy_constant_MJ_per_m3": 0.078, "anisotropy_energy_meV_per_magnetic_atom": 0.059, "easy_axis": "c", "hard_axis": "b", "direction_is_clear_of_the_k_point_error": true, "orbital_moments_μB": {"spins along c": {"Mn": 0.035}, "spins along a": {"Mn": 0.033}}}, "structure": {"cell": {"a": 3.936, "c": 7.84}, "sites": [["W", "1a", 0, 0, 0], ["Mn", "1b", 0, 0, 0.5], ["Pt", "1c", 0.5, 0.5, 0], ["Pt", "1d", 0.5, 0.5, 0.5], ["Pt", "4i", 0, 0.5, 0.2433]], "relaxed_in": "r²SCAN", "starting_structure": "a calculated one, made by putting other elements into a structure from the Materials Project or the Crystallography Open Database and relaxing it with the learned potential PET-OMat"}, "ground_state": {"method": "r²SCAN", "program": "dft", "energy_above_hull_meV_per_atom": 11, "magnetic_order": "antiferromagnetic"}, "notes_on_the_results": {"notes": ["Spin–orbit coupling is added to the collinear state by second variation. In r²SCAN the spin moments within atomic spheres are Mn ±4.24 μB.", "The easiest direction is c. Spins along a cost 0.059 meV per magnetic atom more, and along b, the hardest, 0.701. The barrier between the first two is K = 0.078 MJ/m³, to within about 0.023 from the k-points and how they are summed. The order has less symmetry than the crystal, and this is for the domain whose spins are reversed by the shortest step along b and kept by that along a.", "In meV per magnetic atom, the energy along a less that along c is made of +0.057 from spin–orbit coupling in second variation with smearing, +0.033 from removing the smearing and −0.031 from the dipolar fields between the atoms (without a sample's shape). Half the change in each element's spin–orbit energy is W +0.233, Mn +0.172, Pt −0.304. That splits what two elements cause together equally between them, and would add up to the first part if second order were exact. The shares leave out what removing the smearing adds, so they are at best a rough guide to which element causes the anisotropy.", "Orbital moments are means over a site's atoms, projected on orthogonalised (Löwdin) atomic orbitals, in second variation, and positive where parallel to the atom's spin.", "The elements' parts nearly cancel, so second variation may be far off a self-consistent result.", "The dipolar part is summed over the spin density of the run without spin–orbit coupling. It leaves out each atom's field on itself, taking an atom to be all the points that lie nearest to it. With touching spheres as the atoms, it would be −0.030 meV per magnetic atom, in place of −0.031.", "In its projected form, r²SCAN sees the spin density only along the direction that is being tested, so a tilt of the spins away from that direction has no exchange field.", "The finest k-mesh has 1,200 points. The directions' energies are summed on it by tetrahedra, which have no smearing but converge more slowly with the k-mesh. The density, the spin and orbital moments and the elements' shares have a Gaussian smearing of 0.1 eV. The PAW data and the cutoff, of 627 eV, are the defaults of the DFT code."]}, "run_times": {"this_property": ["r²SCAN single point (16 atoms, 150 k-points, spin-polarised): 2.2 min on 8 vCPUs (Intel Xeon).", "NumPy and SciPy, dipolar sum over the spin density: 15 s on 8 vCPUs (Intel Xeon).", "r²SCAN single point with force-theorem magnetic anisotropy, continued from the converged state (16 atoms, 150 k-points, 1,200-point k-mesh for the non-self-consistent bands, spin-polarised): 13 min on 8 vCPUs (Intel Xeon).", "Together these used 2.0 vCPU-hours."]}}